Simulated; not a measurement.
{"series": "Core levels after adsorption of the compounds MCl3 on bare Ru(0001)", "what_changes": "the central atom M", "about": "These values are gathered from the members' own records, and the series may have further members that aren't given here. A pair of members is compared in the methods that have both. The methods disagree on it if two put it in opposite orders, each by more than any stated margin, and it's otherwise too close to tell if one is within that margin. Signs are counted likewise. A percentage is null where the mean size is within the margin. Agreement between methods doesn't show that they're right.", "quantities": [{"quantity": "shift of the named atom's line from the free molecule's, in eV", "methods_and_checks": ["Plane-wave PAW DFT in VASP 6.6.1, as the difference of total energies with and without a core hole, corrected on a surface for the hole's periodic images. Each functional takes the same structure, which r²SCAN+rVV10 in our DFT code relaxed, mostly from a learned potential's proposal. Each element's binding energies are tied to one measured line, so the functionals' agreement on their size shows little, and it's their changes between members that test them. The runs have a frozen core, and on our test molecules r²SCAN's 2p shifts of Al, Si, P and S were on average 6 to 7% larger than all-electron PySCF's, by up to 0.6 eV, and some metals' were off by as large a share or more. A small shift whose initial- and final-state parts nearly cancel can be off by a larger one. A member with unlike atoms of an element gives the sort that its note names. Unless the quantity names an element, that atom can be of another element from one member to the next, as the one that binds comes first. Outside metals each face has its own zero, its vacuum level, so a change of binding energy between faces includes that of their potentials, and spectra wouldn't show it as it stands. Members can differ in their site and coverage, and their own records have the known errors."], "members": [{"member": "BCl3", "note": "1s of B in BCl3, bonded to 3 Cl, and to 3 Ru of the surface; counted from free BCl3's B bonded to 3 Cl; its sort is unchecked against measurements", "r²SCAN": -3.17, "RPBE": -3.12, "PBEsol": -2.86}, {"member": "AlCl3", "note": "2p3/2 of Al in AlCl3, bonded to 3 Cl, and to 3 Ru of the surface; counted from free AlCl3's Al bonded to 3 Cl; its sort is unchecked against measurements", "r²SCAN": -4.03, "RPBE": -4.01, "PBEsol": -3.8}, {"member": "PCl3", "note": "2p3/2 of P in PCl3, bonded to 3 Cl, and to Ru of the surface; counted from free PCl3's P bonded to 3 Cl; its sort is unchecked against measurements", "r²SCAN": -3.47, "RPBE": -3.52, "PBEsol": -3.25}], "agreement": {"margin": 0.1, "all methods": {"on_each_member's_sign": {"agree": 3, "disagree": 0}, "on_each_pair's_order": {"agree": 3, "disagree": 0}}, "RPBE against r²SCAN": {"on_each_member's_sign": {"agree": 3, "disagree": 0}, "on_each_pair's_order": {"agree": 3, "disagree": 0}, "mean_difference": 0.00667, "mean_absolute_difference_as_percent_of_the_mean_size": 1.1, "mean_absolute_difference_in_changes_between_members_as_percent_of_their_mean_size": 11.6}, "PBEsol against r²SCAN": {"on_each_member's_sign": {"agree": 3, "disagree": 0}, "on_each_pair's_order": {"agree": 3, "disagree": 0}, "mean_difference": 0.253, "mean_absolute_difference_as_percent_of_the_mean_size": 7.1, "mean_absolute_difference_in_changes_between_members_as_percent_of_their_mean_size": 10.5}}}, {"quantity": "Cl 2p3/2 binding energy from the Fermi level, in eV", "methods_and_checks": ["Plane-wave PAW DFT in VASP 6.6.1, as the difference of total energies with and without a core hole, corrected on a surface for the hole's periodic images. Each functional takes the same structure, which r²SCAN+rVV10 in our DFT code relaxed, mostly from a learned potential's proposal. Each element's binding energies are tied to one measured line, so the functionals' agreement on their size shows little, and it's their changes between members that test them. The runs have a frozen core, and on our test molecules r²SCAN's 2p shifts of Al, Si, P and S were on average 6 to 7% larger than all-electron PySCF's, by up to 0.6 eV, and some metals' were off by as large a share or more. A small shift whose initial- and final-state parts nearly cancel can be off by a larger one. A member with unlike atoms of an element gives the sort that its note names. Unless the quantity names an element, that atom can be of another element from one member to the next, as the one that binds comes first. Outside metals each face has its own zero, its vacuum level, so a change of binding energy between faces includes that of their potentials, and spectra wouldn't show it as it stands. Members can differ in their site and coverage, and their own records have the known errors."], "members": [{"member": "BCl3", "note": "2p3/2 of Cl in BCl3, bonded to B, and to Ru of the surface; its sort is unchecked against measurements", "r²SCAN": 199.29, "RPBE": 199.3, "PBEsol": 199.3}, {"member": "AlCl3", "note": "2p3/2 of Cl in AlCl3, bonded to Al, and to Ru of the surface; its sort is unchecked against measurements", "r²SCAN": 198.63, "RPBE": 198.65, "PBEsol": 198.65}, {"member": "PCl3", "note": "2p3/2 of Cl in PCl3, bonded to P, and to Ru of the surface; its sort is unchecked against measurements", "r²SCAN": 198.99, "RPBE": 198.97, "PBEsol": 199.0}, {"member": "GaCl3", "note": "2p3/2 of Cl in GaCl3, bonded to Ga, and to Ru of the surface; its sort is unchecked against measurements", "r²SCAN": 198.64, "RPBE": 198.62, "PBEsol": 198.62}], "agreement": {"margin": 0.1, "all methods": {"on_each_member's_sign": {"agree": 4, "disagree": 0}, "on_each_pair's_order": {"agree": 5, "disagree": 0, "too_close_to_tell": 1}}, "RPBE against r²SCAN": {"on_each_member's_sign": {"agree": 4, "disagree": 0}, "on_each_pair's_order": {"agree": 5, "disagree": 0, "too_close_to_tell": 1}, "mean_difference": -0.0025, "mean_absolute_difference_as_percent_of_the_mean_size": 0.0, "mean_absolute_difference_in_changes_between_members_as_percent_of_their_mean_size": 6.4}, "PBEsol against r²SCAN": {"on_each_member's_sign": {"agree": 4, "disagree": 0}, "on_each_pair's_order": {"agree": 5, "disagree": 0, "too_close_to_tell": 1}, "mean_difference": 0.005, "mean_absolute_difference_as_percent_of_the_mean_size": 0.0, "mean_absolute_difference_in_changes_between_members_as_percent_of_their_mean_size": 5.2}}}, {"quantity": "shift from the substrate's own line, of a surface atom that the species has changed, in eV", "methods_and_checks": ["Plane-wave PAW DFT in VASP 6.6.1, as the difference of total energies with and without a core hole, corrected on a surface for the hole's periodic images. Each functional takes the same structure, which r²SCAN+rVV10 in our DFT code relaxed, mostly from a learned potential's proposal. Each element's binding energies are tied to one measured line, so the functionals' agreement on their size shows little, and it's their changes between members that test them. The runs have a frozen core, and on our test molecules r²SCAN's 2p shifts of Al, Si, P and S were on average 6 to 7% larger than all-electron PySCF's, by up to 0.6 eV, and some metals' were off by as large a share or more. A small shift whose initial- and final-state parts nearly cancel can be off by a larger one. A member with unlike atoms of an element gives the sort that its note names. Unless the quantity names an element, that atom can be of another element from one member to the next, as the one that binds comes first. Outside metals each face has its own zero, its vacuum level, so a change of binding energy between faces includes that of their potentials, and spectra wouldn't show it as it stands. Members can differ in their site and coverage, and their own records have the known errors."], "members": [{"member": "BCl3", "note": "3d5/2 of surface Ru bonded to 9 Ru, and to B and Cl of the species; its sort is unchecked against measurements", "r²SCAN": -0.25, "RPBE": -0.23, "PBEsol": -0.21}, {"member": "AlCl3", "note": "3d5/2 of surface Ru bonded to 9 Ru, and to Cl and Al of the species; its sort is unchecked against measurements", "r²SCAN": -0.22, "RPBE": -0.21, "PBEsol": -0.18}, {"member": "PCl3", "note": "3d5/2 of surface Ru bonded to 9 Ru, and to P of the species; its sort is unchecked against measurements", "r²SCAN": -0.17, "RPBE": -0.19, "PBEsol": -0.2}, {"member": "GaCl3", "note": "3d5/2 of surface Ru bonded to 9 Ru, and to Ga and Cl of the species; its sort is unchecked against measurements", "r²SCAN": -0.33, "RPBE": -0.32, "PBEsol": -0.3}], "agreement": {"margin": 0.1, "all methods": {"on_each_member's_sign": {"agree": 4, "disagree": 0}, "on_each_pair's_order": {"agree": 1, "disagree": 0, "too_close_to_tell": 5}}, "RPBE against r²SCAN": {"on_each_member's_sign": {"agree": 4, "disagree": 0}, "on_each_pair's_order": {"agree": 2, "disagree": 0, "too_close_to_tell": 4}, "mean_difference": 0.005, "mean_absolute_difference_as_percent_of_the_mean_size": 6.2, "mean_absolute_difference_in_changes_between_members_as_percent_of_their_mean_size": null}, "PBEsol against r²SCAN": {"on_each_member's_sign": {"agree": 4, "disagree": 0}, "on_each_pair's_order": {"agree": 1, "disagree": 0, "too_close_to_tell": 5}, "mean_difference": 0.02, "mean_absolute_difference_as_percent_of_the_mean_size": 14.4, "mean_absolute_difference_in_changes_between_members_as_percent_of_their_mean_size": null}}}]}